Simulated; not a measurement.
{"formula": "Zr4MnPd", "space_group": "P4/mcc", "property": "magnetocrystalline anisotropy and orbital moments", "method": {"name": "r²SCAN with spin–orbit coupling, in the projected form, by second variation, summed by tetrahedra", "program": "dft", "known_error": "On 20 ferromagnetic metals in our tests, given their measured structures and orders, it had the measured easy direction for 16 and the anisotropy constant within a factor of two for 10, but another order can reverse its sign. r²SCAN has no unique form for spins that can tilt. On 60 random magnets with small cells, in the DFT code but with smearing, older PAW data and coarser k-meshes, the spin–orbit part in its multicollinear form, which we trust less, differed from the projected form's by a median of 21%, and had the other sign for 6. In the projected form, second variation came within 10% of self-consistent runs for 56 of the 58 of those that had both."}, "notes": ["The anisotropy is for 0 K, and includes the dipolar energy. We haven't tested the orbital moments against measurements.", "The remaining notes are on the crystal's structure and ground state.", "r²SCAN can give a metal moments that are too large, or that the real one lacks, and can choose the wrong order."], "values": {"anisotropy_constant_MJ_per_m3": -0.35, "anisotropy_energy_meV_per_magnetic_atom": -0.26, "easy_plane_at_right_angles_to": "c", "direction_is_clear_of_the_k_point_error": true, "orbital_moments_μB": {"spins along c": {"Mn": 0.0}, "spins along a": {"Mn": -0.006}}}, "structure": {"cell": {"a": 6.703, "c": 5.367}, "sites": [["Zr", "8m", 0.1575, 0.3365, 0], ["Mn", "2a", 0, 0, 0.25], ["Pd", "2c", 0.5, 0.5, 0.25]], "relaxed_in": "r²SCAN", "starting_structure": "a calculated one from the Alexandria database"}, "ground_state": {"method": "r²SCAN", "program": "dft", "energy_above_hull_meV_per_atom": 54, "magnetic_order": "antiferromagnetic"}, "notes_on_the_results": {"notes": ["In the calculated order, spins are opposed in all of the Mn–Mn pairs at 2.68 Å. The real crystal's pattern can be another.", "Spin–orbit coupling is added to the collinear state by second variation. In r²SCAN the spin moments within atomic spheres are Mn ±3.17 μB.", "The spins lie in the plane at right angles to c. Along c they cost 0.260 meV per magnetic atom more, so K = −0.345 MJ/m³, to within about 0.017 from the k-points and how they are summed.", "In meV per magnetic atom, the energy along a less that along c is made of −0.217 from spin–orbit coupling in second variation with smearing, +0.025 from removing the smearing and −0.068 from the dipolar fields between the atoms (without a sample's shape). Half the change in each element's spin–orbit energy is Zr −0.249, Mn −0.028, Pd +0.052. That splits what two elements cause together equally between them, and would add up to the first part if second order were exact.", "Orbital moments are means over a site's atoms, projected on orthogonalised (Löwdin) atomic orbitals, in second variation, and positive where parallel to the atom's spin.", "The dipolar part is summed over the spin density of the run without spin–orbit coupling. It leaves out each atom's field on itself, taking an atom to be all the points that lie nearest to it. With touching spheres as the atoms, it would be −0.065 meV per magnetic atom, in place of −0.068.", "In its projected form, r²SCAN sees the spin density only along the direction that is being tested, so a tilt of the spins away from that direction has no exchange field.", "The finest k-mesh has 864 points. The directions' energies are summed on it by tetrahedra, which have no smearing but converge more slowly with the k-mesh. The density, the spin and orbital moments and the elements' shares have a Gaussian smearing of 0.1 eV. The PAW data and the cutoff, of 528 eV, are the defaults of the DFT code."]}, "run_times": {"this_property": ["r²SCAN single point (24 atoms, 108 k-points, spin-polarised): 61 s on 8 vCPUs (Intel Xeon).", "NumPy and SciPy, dipolar sum over the spin density: 17 s on 8 vCPUs (Intel Xeon).", "r²SCAN single point with force-theorem magnetic anisotropy, continued from the converged state (24 atoms, 108 k-points, 864-point k-mesh for the non-self-consistent bands, spin-polarised): 8.2 min on 8 vCPUs (Intel Xeon).", "Together these used 76 vCPU-minutes."]}}